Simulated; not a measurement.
{"formula": "Ca5Ga2Sb6", "space_group": "Pbam", "property": "Seebeck coefficient against doping and temperature", "of": {"carriers": "holes"}, "method": {"name": "Boltzmann equation at a constant relaxation time, on r²SCAN's bands with spin–orbit coupling and without rVV10", "program": "The DFT code and BoltzTraP2 26.3.1", "known_error": "In our tests on six undoped semimetals at 300 K, it had the wrong sign in four, and missed the measured coefficients by 9 to 177 μV/K. In later tests with the DFT code on ScAs and WSi₂, whose bands overlap by over 1 eV, it had the right signs, and missed their small coefficients by up to 7 μV/K. In our tests on 18 doped crystals with gaps under 1 eV in r²SCAN, it missed 76 measured coefficients by 24 μV/K in the median, and nine in ten by under 100. Our checks add no k-points between the lines that a note describes, so a value can occasionally be off by several times what they show, above all where many bands cross near an edge, as in a supercell."}, "notes": ["The undoped values hang on the gap, and the coefficient above all on the assumption that electrons and holes have the same relaxation time.", "Each mass is that of one parabolic band with as many holes and the same conductivity or Seebeck coefficient. Those are of the holes alone, and count the undoped crystal's own among them.", "The values without an axis are for grains of all orientations side by side.", "While one sign of carrier conducts, the coefficient depends on how the relaxation time changes with energy, and not on its length. The second set of values has scattering in proportion to the density of states, which in doped crystals missed measurements by more, nearly always falling short, and sometimes had the wrong sign.", "The highest power factor is sought among the dopings of 10¹⁷ to 10²¹ per cm³ that give the coefficient the carriers' own sign, and leave the Fermi level within 0.5 eV of the gap.", "Doping only moves the Fermi level in the static crystal's bands, which is crude at 10²¹ per cm³. Phonon drag and polarons are left out, and whether the crystal can be so doped or so heated isn't calculated.", "The remaining notes are on the crystal's structure and ground state.", "The ground state's band edges weren't searched for again with spin–orbit coupling, so its gap with that may be too wide. The ground state's two gaps alone don't show whether spin–orbit coupling has inverted the bands."], "caution": "Some of these results are doubtful; see the notes after them.", "structure": {"cell": {"a": 12.056, "b": 13.959, "c": 4.439}, "sites": [["Ca", "2a", 0, 0, 0], ["Ca", "4g", 0.0914, 0.2475, 0], ["Ca", "4g", 0.1726, 0.516, 0], ["Ga", "4h", 0.1704, 0.7113, 0.5], ["Sb", "4g", 0.1624, 0.8219, 0], ["Sb", "4h", 0.0242, 0.4002, 0.5], ["Sb", "4h", 0.1553, 0.0922, 0.5]], "relaxed_in": "r²SCAN+rVV10", "starting_structure": "a calculated one from the Materials Project"}, "values": {"net_doping_per_cm3": [1e+18, 1e+19, 1e+20, 1e+21], "seebeck_coefficient_microvolt_per_K": {"300 K": [3, 216, 130, 8], "600 K": [-20, 18, 150, 21], "900 K": [-11, 1, 95, 39]}, "seebeck_coefficient_with_scattering_by_density_of_states_microvolt_per_K": {"300 K": [-42, 133, 96, -14], "600 K": [-52, -24, 117, -9], "900 K": [-33, -23, 63, 1]}, "seebeck_coefficient_by_axis_microvolt_per_K": {"a": {"300 K": [86, 221, 113, 36], "600 K": [49, 80, 147, 79], "900 K": [41, 53, 124, 107]}, "b": {"300 K": [null, null, 112, 31], "600 K": [-153, -133, 73, 40], "900 K": [-133, -127, -42, 50]}, "c": {"300 K": [54, 237, 134, 4], "600 K": [16, 55, 160, 15], "900 K": [19, 32, 115, 31]}}, "conductivity_over_relaxation_time_1e18_per_ohm_m_s": {"300 K": [0.51, 0.82, 6.2, 35], "600 K": [3.2, 3.2, 6.3, 35], "900 K": [6.7, 6.7, 8.1, 34]}, "conductivity_over_relaxation_time_by_axis_1e18_per_ohm_m_s": {"a": {"300 K": [0.1, 0.19, 1.3, 6.2], "600 K": [0.51, 0.54, 1.2, 7.2], "900 K": [1.0, 1.0, 1.4, 8.1]}, "b": {"300 K": [null, 0.36, 2.0, 6.9], "600 K": [2.2, 2.0, 2.1, 7.5], "900 K": [4.2, 4.0, 3.2, 7.7]}, "c": {"300 K": [1.1, 1.9, 15, 91], "600 K": [7.0, 7.1, 16, 89], "900 K": [15, 15, 20, 85]}}, "undoped_seebeck_coefficient_microvolt_per_K": {"300 K": -43, "600 K": -24, "900 K": -13}, "undoped_seebeck_coefficient_with_scattering_by_density_of_states_microvolt_per_K": {"300 K": -73, "600 K": -55, "900 K": -34}, "undoped_seebeck_coefficient_by_axis_microvolt_per_K": {"a": {"300 K": 47, "600 K": 45, "900 K": 40}, "b": {"300 K": null, "600 K": -155, "900 K": -133}, "c": {"300 K": 7, "600 K": 12, "900 K": 18}}, "undoped_conductivity_over_relaxation_time_1e18_per_ohm_m_s": {"300 K": 0.51, "600 K": 3.2, "900 K": 6.8}, "undoped_conductivity_over_relaxation_time_by_axis_1e18_per_ohm_m_s": {"a": {"300 K": 0.1, "600 K": 0.51, "900 K": 1.0}, "b": {"300 K": null, "600 K": 2.2, "900 K": 4.2}, "c": {"300 K": 1.1, "600 K": 7.0, "900 K": 15}}, "undoped_carriers_of_each_sign_per_cm3": {"300 K": 3.2e+18, "600 K": 2.4e+19, "900 K": 5.7e+19}, "fermi_level_below_the_valence_band_top_eV": {"300 K": [-0.04, -0.01, 0.07, 0.4], "600 K": [-0.05, -0.04, 0.04, 0.39], "900 K": [-0.06, -0.05, 0.02, 0.37]}, "conductivity_mass_in_electron_masses": {"300 K": [0.41, 0.41, 0.45, 0.81], "600 K": [0.48, 0.48, 0.5, 0.81], "900 K": [0.53, 0.53, 0.55, 0.84]}, "seebeck_mass_in_electron_masses": {"300 K": [1.0, 1.0, 1.1, 0.26], "600 K": [0.95, 0.95, 0.91, 0.35], "900 K": [0.81, 0.81, 0.78, 0.43]}, "highest_power_factor_over_relaxation_time_1e10_W_per_m_K2_s": {"300 K": 11, "600 K": 17, "900 K": 17}, "doping_at_that_power_factor_per_cm3": {"300 K": 9e+19, "600 K": 2e+20, "900 K": 3e+20}, "seebeck_coefficient_at_that_power_factor_microvolt_per_K": {"300 K": 140, "600 K": 131, "900 K": 106}, "gap_of_these_bands_eV": 0.09}, "ground_state": {"method": "r²SCAN+rVV10", "program": "dft", "energy_above_hull_meV_per_atom": 0, "magnetic_order": "none"}, "notes_on_the_results": {"notes": ["The undoped crystal's own electrons and holes change the coefficient by 10 μV/K or more up to 10¹⁹ per cm³ at 300 K, up to 10²⁰ at 600 K and up to 10²⁰ at 900 K, and the second set's often at heavier doping and lower temperature too. Those values, of which some even have their sign reversed, hang on the gap, and on giving electrons and holes the same relaxation time. r²SCAN usually makes a gap too narrow. HSE06 gives these bands a gap of 0.30 eV.", "The bands have a gap of 0.09 eV, against a gap of 0.13 eV without spin–orbit coupling. A narrow gap or an overlap can change much with the method, and these results with it.", "The sums count the calculated bands' states within 1.2 eV of the band edges, with BoltzTraP2's limit on the Fermi function's argument (fd._FD_XMAX) set to 60. For the second set, our script finds the mean squared velocity at each energy in bins of 0.005 meV, on up to eight randomly shifted k-meshes.", "BoltzTraP2 interpolated the bands from 432 k-points that symmetry leaves distinct, and misses further points near the edges by about 1 meV. The crystal's lattice planes lie up to 14.0 Å apart, so each k-point near a band edge was put on a line of 12 across the zone, at right angles to those planes. As a check, the sums were repeated with lines of half as many, and with a Fourier series that is smoother from one line to the next, and on a coarser mesh of the interpolated bands, each time with other random shifts. That changes the given tables of Seebeck coefficients and conductivities by 4% or less, with a coefficient's size taken as at least 86 μV/K and at most 500. Any that it changes by over 5%, or doesn't give, is null, as is an axis's coefficient wherever its conductivity is. So is any mass or power factor that rests on one, or itself changes by over 10%, or whose best doping isn't settled.", "The remaining notes are on the crystal's structure and ground state.", "In r²SCAN+rVV10, a gap as narrow as this crystal's is often half the real one, or less."]}, "run_times": {"this_property": ["r²SCAN single point (26 atoms, 12 k-points): 32 s on 4 vCPUs (AMD EPYC).", "r²SCAN single point (26 atoms, 81 k-points): 24 s on 16 vCPUs (AMD EPYC).", "r²SCAN single point with band energies, 4 runs (26 atoms, 40 k-points): from 21 s (bands at 7 k-points) to 43 s (bands at 71 k-points) on 16 vCPUs (AMD EPYC), summing to 1.8 min.", "r²SCAN+SOC single point with band energies, 4 runs (26 atoms, 32 k-points): from 64 s (bands at 28 k-points) to 6.0 min (bands at 106 k-points) on 16 vCPUs, summing to 11 min.", "r²SCAN+SOC single point with band energies, 3 runs (26 atoms, 32 k-points): from 6.5 min (bands at 85 k-points) to 8.0 min (bands at 86 k-points) on 16 vCPUs (Intel Xeon), summing to 22 min.", "BoltzTraP2, band interpolation and Boltzmann transport, 4 runs (26 atoms, 18 bands): from 25 s to 41 s (both of those: 432 irreducible k-points) on 4 vCPUs (Intel Xeon), summing to 2.2 min.", "Together these used 9.7 vCPU-hours."]}}